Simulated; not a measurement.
{"formula": "PbSiH2F8", "space_group": "C2/m", "property": "refractive index and optical absorption", "method": {"name": "r²SCAN+rVV10 by independent particles, moved to HSE06's gap, without excitons, local fields, phonons or spin–orbit coupling", "program": "dft", "known_error": "In our tests on 54 crystals with direct gaps over 1.2 eV, it missed the refractive index measured below the gap by 3% on average, while Abbe numbers were about a quarter too high, and absorption near the edge was often only half the measured."}, "notes": ["Local fields would lower the index and the absorption most for light polarised perpendicular to its chains. If p, d or f levels of Pb form a band edge, spin–orbit coupling mixes them, which can brighten a weak or forbidden transition, though not one that parity forbids, and can shrink the spread between polarisations.", "The onsets share the error of HSE06's gap. In our tests on ten halides of Tl or Pb, HSE06 without spin–orbit coupling missed the measured gap by 0.3 eV on average, either way.", "In our tests on five halides of Tl or Pb, HSE06's gap with the coupling was 0.4 to 1.0 eV narrower than the measured one.", "Coordinates of k are in the reciprocal axes of the conventional cell.", "The remaining notes are on the crystal's structure and ground state.", "Without spin–orbit coupling, the gap in r²SCAN+rVV10 of a halide of Tl or Pb is typically about 10% too narrow.", "With spin–orbit coupling a gap in r²SCAN+rVV10 is usually too narrow, so it needn't be nearer the real one than the gap without."], "caution": "Some of these results are doubtful; see the notes after them.", "structure": {"cell": {"a": 8.26, "b": 5.081, "c": 6.791, "beta": 103.78}, "sites": [["Pb", "2a", 0, 0, 0], ["Si", "2c", 0, 0, 0.5], ["H", "4i", 0.2825, 0, 0.7613], ["F", "4i", 0.2116, 0, 0.5589], ["F", "4i", 0.315, 0, 0.9147], ["F", "8j", -0.0034, 0.2315, 0.3203]], "relaxed_in": "r²SCAN+rVV10", "starting_structure": "a calculated one from the Alexandria database"}, "values": {"refractive_index_at_long_wavelengths": 1.52, "electronic_permittivity": 2.31, "refractive_index_at_589_nm": 1.53, "refractive_index_at_589_nm_by_polarisation": {"along b": 1.51, "nearly perpendicular to the bc plane": 1.51, "at 5° from c": 1.58}, "birefringence_at_long_wavelengths": 0.071, "birefringence_at_589_nm": 0.073, "abbe_number": 61, "onset_of_direct_absorption_at_1_per_μm_eV": 6.57, "onset_above_band_gap_eV": 0.18, "onset_of_direct_absorption_at_10_per_μm_eV": 6.99, "direct_absorption_at_589_nm_per_μm": 0, "efficiency_of_an_ideal_solar_cell_0.5_μm_thick_by_direct_absorption_percent": 0.0}, "ground_state": {"method": "r²SCAN+rVV10", "program": "dft", "energy_above_hull_meV_per_atom": 71, "magnetic_order": "none"}, "notes_on_the_results": {"notes": ["Every transition is moved up by 1.08 eV, which makes the least direct gap 6.55 eV, as in HSE06. The band gap in HSE06 is 6.39 eV, and without phonons nothing is absorbed between the two.", "The transition across r²SCAN+rVV10's least direct gap, at the zone-boundary point k = (1, 0, −0.5), is weak: its Kane energy 2|p|²/m is 0.85 eV, as a mean over polarisations. The first transition at that point whose mean Kane energy is 1 eV or more lies 2.05 eV higher.", "Some polarisation reaches 1 per μm at 6.55 eV, and at 7.15 eV all of them do, a spread of 0.60 eV. The first polarisation lies nearly perpendicular to the bc plane and the last at 13° from c, 84° apart.", "Up to 14 eV, the mean ε₂, smoothed by 0.1 eV, has peaks of 3.1 at 9.4 eV and 0.94 at 12.4 eV.", "Spin–orbit coupling, which is left out, narrows the least direct gap by 0.51 eV, and may move the onsets by as much."]}, "run_times": {"this_property": ["HSE06 single point with band energies (12 atoms, 48 k-points, bands at 5 k-points): 15 s on 16 vCPUs (Intel Xeon).", "r²SCAN+rVV10 single point with independent-particle optics (12 atoms, 128 k-points, 32-point k-mesh for the optics, 71 bands, k·p interpolation between the k-points): 50 s on 4 vCPUs (Intel Xeon).", "r²SCAN+rVV10 single point with independent-particle optics (12 atoms, 128 k-points, 1 k-point for the optics, 22 empty bands): 25 s on 4 vCPUs (Intel Xeon).", "Together these used 9.0 vCPU-minutes."]}}